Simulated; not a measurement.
{"formula": "ZnRu(NH3)4(NO)(OH)Cl4", "space_group": "Cmc2_1", "property": "spin–orbit splittings at the band edges", "method": {"name": "r²SCAN with spin–orbit coupling", "program": "dft", "known_error": "In our tests on 11 semiconductors with no atom heavier than tellurium, r²SCAN's split-off energies were typically 5% under the measured ones (in Carrier and Wei, arXiv:cond-mat/0403409), while its gaps are usually too narrow, and its spin splittings have had only one test against measurement (Sakano et al., arXiv:1205.3005)."}, "notes": ["The bands, and so the gap, were made self-consistent with spin–orbit coupling, with no atom moved.", "Coordinates of k are in the reciprocal axes of the conventional cell.", "The remaining notes are on the crystal's structure and ground state.", "In a crystal of molecules, the gap in r²SCAN+rVV10 was typically 35 to 45% narrower than by G₀W₀ in our tests."], "structure": {"cell": {"a": 7.823, "b": 16.209, "c": 9.168}, "sites": [["Zn", "4a", 0, 0.1164, -0.0047], ["Ru", "4a", 0, 0.3889, 0.1103], ["O", "4a", 0, 0.262, 0.3307], ["O", "4a", 0, 0.4825, 0.9724], ["N", "4a", 0, 0.3094, 0.2375], ["N", "8b", 0.1907, 0.4539, 0.2236], ["N", "8b", 0.1936, 0.3382, 0.9757], ["H", "4a", 0, 0.465, 0.5232], ["H", "8b", 0.1481, 0.4783, 0.3205], ["H", "8b", 0.1511, 0.3195, 0.8759], ["H", "8b", 0.2134, 0.1185, 0.458], ["H", "8b", 0.2057, 0.0827, 0.7445], ["H", "8b", 0.2497, 0.2878, 0.0225], ["H", "8b", 0.2335, 0.5022, 0.1621], ["Cl", "4a", 0, 0.0215, 0.4475], ["Cl", "4a", 0, 0.1852, 0.7758], ["Cl", "8b", 0.2511, 0.1468, 0.1024]], "relaxed_in": "r²SCAN+rVV10", "starting_structure": "a calculated one from the Materials Project"}, "values": {"r²SCAN_gap_without_the_coupling_eV": 3.05, "r²SCAN_gap_with_the_coupling_eV": 3.02, "valence_top_at": "Γ", "conduction_bottom_at": "near k = (0.5, 0.5, 0.33)", "valence_spin_splitting_meV": 0, "valence_spin_splitting_coefficient_α_eV_Å": "under 0.05", "conduction_spin_splitting_meV": 13, "conduction_spin_splitting_coefficient_α_eV_Å": 0.06}, "ground_state": {"method": "r²SCAN+rVV10", "program": "dft", "energy_above_hull_meV_per_atom": 45, "magnetic_order": "none"}, "notes_on_the_results": {"notes": ["Without the coupling, neither edge is a threefold level that lies clear of the other bands, so no split-off energy is given.", "Spins at the valence edge: the band's two branches lie within 1 meV of each other. Near Γ they have no splitting that is linear in k, or one with a coefficient under 0.05 eV Å. The fit gives about 0.015, which is too small to be resolved here.", "Spins at the conduction edge: the band's two branches lie 13 meV apart. The edge lies 0.114 Å⁻¹ from the zone-boundary point k = (0.5, 0.5, 0.5), where time reversal makes them meet, and 4.5 meV lower than the band there. Near that point they part by 2αk, with a linear coefficient α of 0.06 eV Å along [0 0 1] and next to nothing across it. The spins keep mostly to one axis, along [0 0 1]. Their component along it makes up 100% of their squared length, with each direction of k weighted by its splitting squared. Rashba's pattern makes up 0% of the spins' squared length, with the same weights."]}, "run_times": {"this_property": ["r²SCAN single point, 2 runs (52 atoms): 11 s (3×3×3 k-mesh) and 27 s (72 k-points) on 16 vCPUs (Intel Xeon).", "r²SCAN single point with band energies, 2 runs (52 atoms, 3×3×3 k-mesh): 17 s (bands at 10 k-points) and 40 s (bands at 35 k-points) on 16 vCPUs (Intel Xeon).", "r²SCAN+SOC single point with band energies (52 atoms, 3×3×3 k-mesh, with a search for the band edges over many further k-points): 3.8 min on 16 vCPUs (Intel Xeon).", "Together these used 86 vCPU-minutes."]}}